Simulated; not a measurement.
{"material": "BaSn₀.₅Ti₀.₅O₃/LaScO₃ on KTaO₃(001)", "family": "junctions of perovskite oxides", "design": {"substrate": "KTaO3", "face": "001", "first": "BaSn0.5Ti0.5O3", "second": "LaScO3"}, "junction": "BaSn₀.₅Ti₀.₅O₃/LaScO₃ on KTaO₃(001)", "structure": "perovskite", "substrate": "KTaO₃", "face": "(001)", "method": {"program": "dft", "version": "0.2.0 for most permittivities and relaxations of superlattices", "settings": "PAW at 520 eV. Each layer is relaxed in r²SCAN as a strained bulk crystal. Its band edges are those of a dielectric-dependent hybrid, which is PBE0 with its share of exact exchange set once to the inverse of the layer's electronic permittivity in r²SCAN. r²SCAN adds the shifts from a finer k-mesh and from spin–orbit coupling. The potentials at the atoms of an r²SCAN superlattice line up the two layers, whose middles are held while the interfaces relax, and the barriers are the mean of its two interfaces'."}, "check_against_measurements": {"summary": "The barrier for holes was compared with five measured junctions (Schafranek et al., 2011; Treske et al., 2015; Baniecki et al., 2017; Kim et al., 2019; Hoffmann et al., 2026), which are too few for a verdict. Two of the five are photoemission values that their authors think 0.3 and 0.4 eV too small, and two more junctions were left out since laboratories disagree. Its mean error was 0.58 eV in a value, more than the measured values' mean size of 0.34 eV, and 0.43 eV in a change between two junctions, which beats predicting no change (0.73 eV) only through one of the five. Two barriers calculated as 1.1 eV were measured as 0.16 and 0.30 eV, and one calculated as −0.54 eV as 0.15 eV. HSE06, which hadn't been chosen beforehand, did better on the same five, with 0.37 eV in a value and 0.16 eV in a change. The barrier for electrons did worse than predicting no change, with a mean error of 1.2 eV on six junctions, whose values were derived from valence offsets and gaps, or from tunnelling fits that their authors call underestimates (Kim et al., 2017 and 2019; Cho et al., 2021). Alloys and the gaps are unchecked.", "properties": {"barrier for holes": {"bar": "missed, with too few cases, an error in a change of 0.43 eV, against a bar of 0.35 and 0.73 for predicting no change, and an error in a value of 0.58 eV, against a bar of 0.17", "least_change_taken_as_resolved": "0.75 eV"}}, "failed": {"barrier for electrons": "an error in a change of 0.83 eV, against a bar of 0.13 and 0.27 for predicting no change"}}, "warnings": "An alloy is one small ordered cell, the interfaces are undoped, and the atoms don't vibrate. Whether a layer could be grown, or would relax its strain, separate or take another structure, is untested. Each bulk layer keeps a centre of inversion, so a ferroelectric is calculated unpolarised. The superlattice's free planes can polarise. In five junctions with a titanate, barring their moves in the plane changed the r²SCAN line-up by up to 0.05 eV. Relaxed in the DFT code's r²SCAN, eleven alloys' lattice constants lay from 0.1% below to 0.8% above the interpolated ones, so an alloy's strains can be out by that much. Two B cations in equal amounts are in rock-salt order, whose gap may be far from a random alloy's. The layers share an AO plane at one interface and a BO₂ plane at the other, and the barriers are the mean of the two. Those planes leave no charge even where the cations' valences differ, so any electron gas is left out.", "definitions": "The barrier for electrons is the second layer's conduction edge less the first's, and that for holes is the first's valence edge less the second's. Of the four methods, the last is the result, and the only one that the check against measurements speaks of. The substrate only sets the lattice in the plane. Strain is positive under tension, against a lattice that in an alloy is interpolated linearly between calculated ones.", "barriers_from_the_first_layer_into_the_second_eV": {"r²SCAN": {"electrons": 1.292, "holes": -0.277}, "HSE06": {"electrons": 1.487, "holes": -0.356}, "dielectric-dependent hybrid": {"electrons": 1.48, "holes": -0.299}, "that hybrid with spin–orbit coupling": {"electrons": 1.487, "holes": -0.306}}, "calculated_alignment": "staggered (type II)", "layers": [{"material": "BaSn₀.₅Ti₀.₅O₃", "is_an_ordered_model_of_an_alloy": true, "strains_along_the_cell_vectors_in_the_plane_percent": [-1.78, -1.78], "principal_strains_in_the_plane_percent": [-1.78, -1.78], "strain_along_the_growth_percent": 1.29, "mean_bonds_A": {"Sn–O": 2.063, "Ti–O": 1.969}, "mean_B_O_B_angles_degrees": {"in the plane": 180.0, "across the plane": 180.0}, "electronic_permittivity_r2scan": 4.83, "share_of_exact_exchange": 0.207, "orbitals_of_the_edges_r2scan": {"valence": {"O 2p": 1.0}, "conduction": {"O 2p": 0.104, "Ti 3d": 0.849, "Ba 5s": 0.005, "Ba 6s": 0.041}}, "gap_eV": {"r²SCAN": 3.464, "HSE06": 4.683, "dielectric-dependent hybrid": 5.02, "that hybrid with spin–orbit coupling": 5.019}, "structure_before_relaxing_A": {"symbols": ["O", "O", "O", "O", "O", "O", "O", "O", "O", "O", "O", "O", "Sn", "Ti", "Ti", "Sn", "Ba", "Ba", "Ba", "Ba"], "cell": [[5.643, 0.0, 0.0], [0.0, 5.643, 0.0], [0.0, 0.0, 8.212802]], "positions": [[1.269675, 1.551825, -0.205311], [4.091175, 1.269675, 0.205311], [1.551825, 4.373325, -0.205311], [4.373325, 4.091175, 0.205311], [0.282162, 0.0, 2.053201], [2.539338, 2.8215, 2.053201], [1.269675, 1.551825, 4.311712], [4.091175, 1.269675, 3.90109], [1.551825, 4.373325, 4.311712], [4.373325, 4.091175, 3.90109], [-0.282162, 0.0, 6.159602], [3.103662, 2.8215, 6.159602], [0.0, 0.0, 0.0], [2.8215, 2.8215, 0.0], [0.0, 0.0, 4.106401], [2.8215, 2.8215, 4.106401], [2.8215, 0.0, 2.053201], [0.0, 2.8215, 2.053201], [2.8215, 0.0, 6.159602], [0.0, 2.8215, 6.159602]]}, "structure_after_relaxing_A": {"symbols": ["O", "O", "O", "O", "O", "O", "O", "O", "O", "O", "O", "O", "Sn", "Ti", "Ti", "Sn", "Ba", "Ba", "Ba", "Ba"], "cell": [[5.643, 0.0, 0.0], [0.0, 5.643, 0.0], [-0.000105, 0.0, 8.229688]], "positions": [[1.444754, 1.444907, 8.229685], [4.198091, 1.444855, 3e-06], [1.444804, 4.198145, 8.229686], [4.198141, 4.198093, 3e-06], [-3.3e-05, 7e-06, 2.101326], [2.82148, 2.821507, 2.013518], [1.376539, 1.376645, 4.114847], [4.266307, 1.376593, 4.114841], [1.376588, 4.266407, 4.114847], [4.266356, 4.266355, 4.114842], [5.642928, -7e-06, 6.128362], [2.821415, 2.821493, 6.21617], [-0.0, -0.0, -0.0], [2.8215, 2.8215, -0.0], [-5.3e-05, -0.0, 4.114844], [2.821447, 2.8215, 4.114844], [2.821485, 1.8e-05, 2.057424], [-3.8e-05, 2.821518, 2.05742], [2.821409, -1.8e-05, 6.172264], [-6.7e-05, 2.821482, 6.172268]]}}, {"material": "LaScO₃", "is_an_ordered_model_of_an_alloy": false, "strains_along_the_cell_vectors_in_the_plane_percent": [-1.57, -1.57], "principal_strains_in_the_plane_percent": [-1.57, -1.57], "strain_along_the_growth_percent": 1.23, "mean_bonds_A": {"Sc–O": 2.09}, "mean_B_O_B_angles_degrees": {"in the plane": 148.6, "across the plane": 149.7}, "electronic_permittivity_r2scan": 4.65, "share_of_exact_exchange": 0.215, "orbitals_of_the_edges_r2scan": {"valence": {"O 2p": 0.959, "La 5p": 0.011, "La 5d": 0.019, "La 4f": 0.006}, "conduction": {"O 2p": 0.025, "Sc 3d": 0.631, "La 5d": 0.108, "La 4f": 0.235}}, "gap_eV": {"r²SCAN": 4.479, "HSE06": 5.815, "dielectric-dependent hybrid": 6.201, "that hybrid with spin–orbit coupling": 6.2}, "structure_before_relaxing_A": {"symbols": ["O", "O", "O", "O", "O", "O", "O", "O", "O", "O", "O", "O", "Sc", "Sc", "Sc", "Sc", "La", "La", "La", "La"], "cell": [[5.643, 0.0, 0.0], [0.0, 5.643, 0.0], [0.0, 0.0, 8.184333]], "positions": [[1.269675, 1.551825, -0.204626], [4.091175, 1.269675, 0.204626], [1.551825, 4.373325, -0.204626], [4.373325, 4.091175, 0.204626], [0.282126, 0.0, 2.046083], [2.539374, 2.8215, 2.046083], [1.269675, 1.551825, 4.296792], [4.091175, 1.269675, 3.887541], [1.551825, 4.373325, 4.296792], [4.373325, 4.091175, 3.887541], [-0.282126, 0.0, 6.13825], [3.103626, 2.8215, 6.13825], [0.0, 0.0, 0.0], [2.8215, 2.8215, 0.0], [0.0, 0.0, 4.092167], [2.8215, 2.8215, 4.092167], [2.8215, 0.0, 2.046083], [0.0, 2.8215, 2.046083], [2.8215, 0.0, 6.13825], [0.0, 2.8215, 6.13825]]}, "structure_after_relaxing_A": {"symbols": ["O", "O", "O", "O", "O", "O", "O", "O", "O", "O", "O", "O", "Sc", "Sc", "Sc", "Sc", "La", "La", "La", "La"], "cell": [[5.643, 0.0, 0.0], [0.0, 5.643, 0.0], [0.0, 0.0, 8.206752]], "positions": [[1.155121, 1.67032, 7.780902], [3.976621, 1.15118, 0.42585], [1.666379, 4.49182, 7.780902], [4.487879, 3.97268, 0.42585], [0.534611, 0.151679, 2.051688], [2.286889, 2.973179, 2.051688], [1.155121, 1.67032, 4.529226], [3.976621, 1.15118, 3.677526], [1.666379, 4.49182, 4.529226], [4.487879, 3.97268, 3.677526], [5.108389, -0.151679, 6.155064], [3.356111, 2.669821, 6.155064], [0.0, 0.0, 0.0], [2.8215, 2.8215, 0.0], [0.0, 0.0, 4.103376], [2.8215, 2.8215, 4.103376], [2.881325, -0.216637, 2.051688], [-0.059825, 2.604863, 2.051688], [2.761675, 0.216637, 6.155064], [0.059825, 3.038137, 6.155064]]}}], "superlattice": {"thicknesses_A": {"BaSn₀.₅Ti₀.₅O₃": 22.6, "LaScO₃": 26.7}, "atoms_held": [1, 3, 6, 8, 11, 14, 17, 20, 23, 26, 29, 31, 34, 36, 39, 42, 45, 48, 51, 53, 56, 59, 63, 66, 70, 73, 76, 79, 82, 85, 89, 92, 95, 98, 102, 105, 108, 111, 115, 118], "structure_before_relaxing_A": {"symbols": ["O", "O", "O", "O", "O", "O", "O", "O", "O", "O", "O", "O", "O", "O", "O", "O", "O", "O", "O", "O", "O", "O", "O", "O", "O", "O", "O", "O", "O", "O", "O", "O", "O", "Sn", "Sn", "Sn", "Ti", "Ti", "Ti", "Ti", "Ti", "Sn", "Sn", "Sn", "Ba", "Ba", "Ba", "Ba", "Ba", "Ba", "Ba", "Ba", "Ba", "Ba", "Ba", "O", "O", "O", "O", "O", "O", "O", "O", "O", "O", "O", "O", "O", "O", "O", "O", "O", "O", "O", "O", "O", "O", "O", "O", "O", "O", "O", "O", "O", "O", "O", "O", "O", "O", "O", "O", "O", "O", "O", "Sc", "Sc", "Sc", "Sc", "Sc", "Sc", "Sc", "Sc", "Sc", "Sc", "Sc", "Sc", "Sc", "La", "La", "La", "La", "La", "La", "La", "La", "La", "La", "La", "La", "La"], "cell": [[5.643, 0.0, 0.0], [0.0, 5.643, 0.0], [-0.000289, 0.0, 49.303586]], "positions": [[1.444859, 1.444907, -3e-06], [1.444754, 1.444907, 8.229685], [1.444649, 1.444907, 16.459373], [4.197986, 1.444855, 8.229691], [4.197881, 1.444855, 16.459379], [1.444909, 4.198145, -2e-06], [1.444804, 4.198145, 8.229686], [1.444699, 4.198145, 16.459374], [4.198036, 4.198093, 8.229691], [4.197931, 4.198093, 16.459379], [5.642967, 7e-06, 2.101326], [5.642862, 7e-06, 10.331014], [5.642757, 7e-06, 18.560702], [2.82148, 2.821507, 2.013518], [2.821375, 2.821507, 10.243206], [2.82127, 2.821507, 18.472894], [1.376539, 1.376645, 4.114847], [1.376434, 1.376645, 12.344535], [1.376329, 1.376645, 20.574223], [4.266307, 1.376593, 4.114841], [4.266202, 1.376593, 12.344529], [4.266097, 1.376593, 20.574217], [1.376588, 4.266407, 4.114847], [1.376483, 4.266407, 12.344535], [1.376378, 4.266407, 20.574223], [4.266356, 4.266355, 4.114842], [4.266251, 4.266355, 12.34453], [4.266146, 4.266355, 20.574218], [5.642928, 5.642993, 6.128362], [5.642823, 5.642993, 14.35805], [2.821415, 2.821493, 6.21617], [2.82131, 2.821493, 14.445858], [2.821205, 2.821493, 22.675546], [0.0, -0.0, -0.0], [5.642895, -0.0, 8.229688], [5.64279, -0.0, 16.459376], [2.821395, 2.8215, 8.229688], [2.82129, 2.8215, 16.459376], [5.642947, -0.0, 4.114844], [5.642842, -0.0, 12.344532], [5.642737, -0.0, 20.57422], [2.821447, 2.8215, 4.114844], [2.821342, 2.8215, 12.344532], [2.821237, 2.8215, 20.57422], [2.821485, 1.8e-05, 2.057424], [2.82138, 1.8e-05, 10.287112], [2.821275, 1.8e-05, 18.5168], [5.642962, 2.821518, 2.05742], [5.642857, 2.821518, 10.287108], [5.642752, 2.821518, 18.516796], [2.821409, 5.642982, 6.172264], [2.821304, 5.642982, 14.401952], [5.642933, 2.821482, 6.172268], [5.642828, 2.821482, 14.401956], [5.642723, 2.821482, 22.631644], [1.154832, 1.67032, 24.25748], [1.154832, 1.67032, 32.464232], [1.154832, 1.67032, 40.670984], [3.976332, 1.15118, 25.10918], [3.976332, 1.15118, 33.315932], [3.976332, 1.15118, 41.522684], [3.976621, 1.15118, 0.42585], [1.66609, 4.49182, 24.25748], [1.66609, 4.49182, 32.464232], [1.66609, 4.49182, 40.670984], [4.48759, 3.97268, 25.10918], [4.48759, 3.97268, 33.315932], [4.48759, 3.97268, 41.522684], [4.487879, 3.97268, 0.42585], [0.534322, 0.151679, 26.735018], [0.534322, 0.151679, 34.94177], [0.534322, 0.151679, 43.148522], [2.2866, 2.973179, 26.735018], [2.2866, 2.973179, 34.94177], [2.2866, 2.973179, 43.148522], [1.154832, 1.67032, 29.212556], [1.154832, 1.67032, 37.419308], [1.154832, 1.67032, 45.62606], [3.976332, 1.15118, 28.360856], [3.976332, 1.15118, 36.567608], [3.976332, 1.15118, 44.77436], [1.66609, 4.49182, 29.212556], [1.66609, 4.49182, 37.419308], [1.66609, 4.49182, 45.62606], [4.48759, 3.97268, 28.360856], [4.48759, 3.97268, 36.567608], [4.48759, 3.97268, 44.77436], [5.1081, 5.491321, 22.631642], [5.1081, 5.491321, 30.838394], [5.1081, 5.491321, 39.045146], [5.1081, 5.491321, 47.251898], [3.355822, 2.669821, 30.838394], [3.355822, 2.669821, 39.045146], [3.355822, 2.669821, 47.251898], [5.642711, -0.0, 24.68333], [5.642711, -0.0, 32.890082], [5.642711, -0.0, 41.096834], [2.821211, 2.8215, 24.68333], [2.821211, 2.8215, 32.890082], [2.821211, 2.8215, 41.096834], [2.8215, 2.8215, -0.0], [5.642711, -0.0, 28.786706], [5.642711, -0.0, 36.993458], [5.642711, -0.0, 45.20021], [2.821211, 2.8215, 28.786706], [2.821211, 2.8215, 36.993458], [2.821211, 2.8215, 45.20021], [2.881036, 5.426363, 26.735018], [2.881036, 5.426363, 34.94177], [2.881036, 5.426363, 43.148522], [5.582886, 2.604863, 26.735018], [5.582886, 2.604863, 34.94177], [5.582886, 2.604863, 43.148522], [2.761386, 0.216637, 22.631642], [2.761386, 0.216637, 30.838394], [2.761386, 0.216637, 39.045146], [2.761386, 0.216637, 47.251898], [0.059536, 3.038137, 30.838394], [0.059536, 3.038137, 39.045146], [0.059536, 3.038137, 47.251898]]}, "structure_after_relaxing_A": {"symbols": ["O", "O", "O", "O", "O", "O", "O", "O", "O", "O", "O", "O", "O", "O", "O", "O", "O", "O", "O", "O", "O", "O", "O", "O", "O", "O", "O", "O", "O", "O", "O", "O", "O", "Sn", "Sn", "Sn", "Ti", "Ti", "Ti", "Ti", "Ti", "Sn", "Sn", "Sn", "Ba", "Ba", "Ba", "Ba", "Ba", "Ba", "Ba", "Ba", "Ba", "Ba", "Ba", "O", "O", "O", "O", "O", "O", "O", "O", "O", "O", "O", "O", "O", "O", "O", "O", "O", "O", "O", "O", "O", "O", "O", "O", "O", "O", "O", "O", "O", "O", "O", "O", "O", "O", "O", "O", "O", "O", "O", "Sc", "Sc", "Sc", "Sc", "Sc", "Sc", "Sc", "Sc", "Sc", "Sc", "Sc", "Sc", "Sc", "La", "La", "La", "La", "La", "La", "La", "La", "La", "La", "La", "La", "La"], "cell": [[5.643, 0.0, 0.0], [0.0, 5.643, 0.0], [-0.000289, 0.0, 49.303586]], "positions": [[1.189286, 1.612366, 48.911765], [1.444754, 1.444907, 8.229685], [1.441014, 1.453638, 16.445592], [4.197986, 1.444855, 8.229691], [4.193082, 1.451251, 16.479422], [1.590081, 4.467309, 48.909144], [1.444804, 4.198145, 8.229686], [1.445621, 4.200642, 16.430968], [4.198036, 4.198093, 8.229691], [4.195069, 4.196359, 16.469187], [5.762172, 0.009008, 2.089935], [5.642862, 7e-06, 10.331014], [5.693029, -0.017002, 18.550506], [2.708256, 2.829298, 2.079766], [2.821375, 2.821507, 10.243206], [2.757509, 2.843111, 18.485081], [1.386678, 1.349648, 4.182428], [1.376434, 1.376645, 12.344535], [1.423777, 1.332012, 20.689248], [4.276965, 1.373719, 4.100763], [4.266202, 1.376593, 12.344529], [4.287938, 1.407674, 20.46138], [1.354039, 4.247796, 4.181719], [1.376483, 4.266407, 12.344535], [1.395405, 4.301845, 20.735747], [4.260804, 4.271302, 4.100306], [4.266251, 4.266355, 12.34453], [4.213706, 4.322951, 20.545959], [5.623194, 5.639758, 6.140882], [5.642823, 5.642993, 14.35805], [2.835905, 2.819342, 6.227876], [2.82131, 2.821493, 14.445858], [2.982797, 2.651424, 22.593392], [-0.025747, 0.021711, -0.025877], [5.642895, 0.0, 8.229688], [5.641129, 0.002908, 16.464743], [2.821395, 2.8215, 8.229688], [2.807599, 2.828459, 16.441921], [5.666411, -0.007942, 4.137568], [5.642842, 0.0, 12.344532], [5.602048, 0.023902, 20.617067], [2.815875, 2.814219, 4.131242], [2.821342, 2.8215, 12.344532], [2.819779, 2.83861, 20.563202], [2.842089, -0.022665, 2.10323], [2.82138, 1.8e-05, 10.287112], [2.81442, 0.010744, 18.513396], [5.626918, 2.796206, 2.099978], [5.642857, 2.821518, 10.287108], [5.632514, 2.83101, 18.509597], [2.826386, 5.638975, 6.181886], [2.821304, 5.642982, 14.401952], [5.639762, 2.817459, 6.181809], [5.642828, 2.821482, 14.401956], [5.664914, 2.871532, 22.653991], [1.148173, 1.673202, 24.5824], [1.154832, 1.67032, 32.464232], [1.15561, 1.672623, 40.666824], [3.963354, 1.097436, 24.928222], [3.976332, 1.15118, 33.315932], [3.977956, 1.157753, 41.515006], [3.988938, 1.168297, 0.076847], [1.802994, 4.587303, 24.317097], [1.66609, 4.49182, 32.464232], [1.664122, 4.494315, 40.665364], [4.517758, 3.949509, 25.072539], [4.48759, 3.97268, 33.315932], [4.485216, 3.97949, 41.516513], [4.491042, 4.003981, 0.064813], [0.50015, 0.075055, 26.754886], [0.534322, 0.151679, 34.94177], [0.530031, 0.156543, 43.123533], [2.337409, 3.007486, 26.75216], [2.2866, 2.973179, 34.94177], [2.28883, 2.980271, 43.122899], [1.157349, 1.671993, 29.187269], [1.154832, 1.67032, 37.419308], [1.123485, 1.703551, 45.564861], [3.978892, 1.145634, 28.335601], [3.976332, 1.15118, 36.567608], [3.95471, 1.133891, 44.782004], [1.670819, 4.486492, 29.231047], [1.66609, 4.49182, 37.419308], [1.696154, 4.529881, 45.562817], [4.508582, 3.955696, 28.391166], [4.48759, 3.97268, 36.567608], [4.512929, 3.954287, 44.793644], [5.361786, 5.676485, 22.542203], [5.108416, 5.496848, 30.844053], [5.1081, 5.491321, 39.045146], [5.196847, 5.550211, 47.198223], [3.36086, 2.66086, 30.842961], [3.355822, 2.669821, 39.045146], [3.267756, 2.698265, 47.191288], [5.704105, -0.031905, 24.715799], [5.642711, 0.0, 32.890082], [5.640091, 0.003585, 41.081638], [2.801554, 2.802305, 24.717966], [2.821211, 2.8215, 32.890082], [2.822344, 2.825185, 41.083341], [2.85814, 2.850245, -0.023691], [5.641058, -0.010332, 28.793829], [5.642711, 0.0, 36.993458], [5.662081, 0.004908, 45.154214], [2.842146, 2.827498, 28.796778], [2.821211, 2.8215, 36.993458], [2.800755, 2.829387, 45.164587], [2.889507, 5.438611, 26.692096], [2.881036, 5.426363, 34.94177], [2.877731, 5.430363, 43.1321], [5.626906, 2.59675, 26.740251], [5.582886, 2.604863, 34.94177], [5.584741, 2.60881, 43.132662], [2.855322, 0.120184, 22.644637], [2.762396, 0.214752, 30.838125], [2.761386, 0.216637, 39.045146], [2.788813, 0.221327, 47.217026], [0.067349, 3.037018, 30.830149], [0.059536, 3.038137, 39.045146], [-0.001545, 3.016162, 47.215177]]}}, "run_times": ["r²SCAN relaxation of a strained layer in the DFT code, 4 runs (20 atoms): 34 to 74 s each on 16 vCPUs (AMD EPYC, Intel Xeon).", "r²SCAN bands and permittivity of a strained layer in the DFT code (20 atoms): 466 s on 16 vCPUs (AMD EPYC).", "r²SCAN, HSE06, dielectric-dependent hybrid and spin–orbit levels of a strained layer in the DFT code, 2 runs (20 atoms): 137 to 152 s each on 16 vCPUs (AMD EPYC).", "r²SCAN bands and permittivity of a strained layer in the DFT code (20 atoms): 118 s on 16 vCPUs (Intel Xeon).", "r²SCAN relaxation of the superlattice (120 atoms): 340 s on 16 vCPUs (Intel Xeon)."]}